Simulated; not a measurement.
{"material": "ZrNi₂Si₂ on β-Ga₂O₃(100)", "family": "contacts to zinc oxide and gallium oxide", "design": {"semiconductor": "beta-Ga2O3", "face": "(100)", "contact": "ZrNi2Si2"}, "name": "ZrNi₂Si₂ on β-Ga₂O₃(100)", "semiconductor": "beta-Ga2O3", "semiconductor_face": "(100)", "contact": "ZrNi2Si2", "contact_structure": "relaxed from COD 1530965", "contact_space_group": "I4/mmm", "spin": "none, so any magnetic order is left out", "terminating_element": null, "segregated_element": null, "method": "Periodic cells of alternating semiconductor and contact, each with two interfaces and its own orientation of the contact, which takes the strain. The learned potential PET-MAD chose each cell's endings and arrangement. The DFT code then relaxed all but the semiconductor's middle in r²SCAN (PAW, 480 eV). A barrier joins r²SCAN's Fermi level to the bulk's HSE06 band edges through the electrostatic potential in that middle. It and the interface energy are means of the cell's two interfaces. The interface energy is against the bulk semiconductor and the strained contact, whose strain energy is the learned potential's, at the chemical potentials given, which are in the middle of any range that is left free, and against the pure element for any added atoms. That with no reservoir has each cell at the potentials that favour it least, of those that the two crystals allow. A relaxation has settled once its forces are under 0.12 eV/Å and the next step promises under 0.03 eV, or once they are under 0.35 eV/Å and two steps have gained under 0.03 eV.", "check_against_measurements": {"summary": "This method failed its comparison with measurements on such contacts. Against published electron barriers of 28 contacts on ZnO and β-Ga₂O₃, it was 0.57 eV off (root mean square), and 0.28 eV too low on average. The difference between two contacts was 0.75 eV off, which is worse than the 0.25 eV of predicting none, as it makes barriers vary with the metal far more than measured ones do. Compounds and interface energies are unchecked. That comparison came before the search was made to favour stoichiometric faces, and a rerun of most of its cases was still worse than predicting none. The calculated gaps of ZnO and β-Ga₂O₃ are only 2.50 and 4.19 eV, against a measured 3.35 (as quoted in Allen's thesis, University of Canterbury, 2008) and 4.88 (as quoted by Mock et al., Physical Review B 96, 245205, 2017), so hole barriers are probably too low. So these values are this method's, and aren't known to be a real contact's.", "properties": {}}, "notes": ["every interface is clean and at 0 K; the search lets the outer 3 to 4 Å of each crystal mix, which for a reactive metal can take up most or all of the contact, as that may be only 11 Å thick", "the search is short and can miss the lowest arrangement, and the barriers have no image lowering or band bending", "the k-mesh is shifted to leave out the zone's centre, so states at a band's very edge aren't sampled; a negative barrier means that the Fermi level lies in the band, and its size is rough", "in choosing the cells, any more or less O than a stoichiometric face has was priced at whichever end of the semiconductor's range of chemical potentials favours it least"], "caution": "Some of these results are doubtful; see the notes after them.", "electron_barrier_eV": 0.14, "hole_barrier_eV": 4.04, "hse06_band_gap_eV": 4.19, "interface_energy_J_per_m2": -0.03, "interface_energy_with_no_reservoir_J_per_m2": 2.88, "values_are": "means over the cells", "cells_without_a_result": 0, "barrier_standard_error_eV": 0.37, "barrier_standard_error_is": "from the difference between a cell's two interfaces", "chemical_potentials_against_the_elements_eV": {"Ga": -2.61, "O": -1.74, "Zr": -1.41, "Ni": -0.71, "Si": -0.71}, "cells": [{"contact_face": "(001)", "contact_strains_percent": [2.5, -2.1], "area_angstrom2": 70.6, "formula": "Ga64Ni30O101Si30Zr21", "electron_barrier_eV": 0.14, "hole_barrier_eV": 4.04, "interface_energy_J_per_m2": -0.03, "rough_electron_barriers_at_the_semiconductors_upper_and_lower_faces_from_the_field_in_its_middle_eV": [-0.22, 0.51], "k_mesh": [4, 4, 1], "largest_force_eV_per_angstrom": 0.107, "relaxation_settled": true, "thickest_mixed_layer_angstrom": 1.6, "contact_atoms": 81, "contact_atoms_over_3.6_angstrom_from_the_semiconductors": 56, "structure_from_the_learned_potential": {"lattice_angstrom": [[6.077, 5.808, 0.0], [-6.077, 5.808, 0.0], [-3.392, 0.975, 41.454]], "species": ["Ni", "Ni", "Ni", "Ni", "Ni", "Ni", "Ni", "Ni", "Ni", "Ni", "Si", "Si", "Si", "Si", "Si", "Zr", "Zr", "Zr", "Zr", "Zr", "O", "O", "O", "O", "O", "Ga", "Ga", "Ga", "Ga", "Ga", "Zr", "O", "O", "O", "O", "O", "O", "O", "O", "Ga", "Ga", "Ga", "Ga", "Ga", "Ga", "O", "Ga", "Ga", "O", "O", "O", "O", "O", "O", "O", "O", "O", "O", "O", "O", "O", "O", "O", "Ga", "Ga", "Ga", "Ga", "Ga", "Ga", "Ga", "Ga", "O", "O", "O", "O", "O", "O", "O", "O", "Ga", "Ga", "Ga", "Ga", "Ga", "Ga", "Ga", "Ga", "O", "O", "O", "O", "O", "O", "O", "O", "O", "O", "O", "O", "O", "O", "O", "O", "Ga", "Ga", "Ga", "Ga", "Ga", "Ga", "Ga", "Ga", "O", "O", "O", "O", "O", "O", "O", "O", "Ga", "Ga", "Ga", "Ga", "Ga", "Ga", "Ga", "Ga", "O", "O", "O", "O", "O", "O", "O", "O", "O", "O", "O", "O", "O", "O", "O", "Ga", "Ga", "O", "Ga", "Ga", "Ga", "Ga", "Ga", "Ga", "O", "O", "O", "O", "O", "O", "O", "O", "Ga", "Ga", "Ga", "Ga", "Ga", "O", "Ga", "Ga", "O", "Ga", "O", "O", "O", "O", "O", "O", "Ga", "O", "O", "O", "O", "O", "Ga", "O", "Ga", "O", "Zr", "O", "Zr", "Zr", "Zr", "Zr", "Si", "Si", "Si", "Si", "Si", "Ni", "Ni", "Ni", "Ni", "Ni", "Ni", "Ni", "Ni", "Ni", "Ni", "Si", "Si", "Si", "Si", "Si", "Zr", "Zr", "Zr", "Zr", "Zr", "Si", "Si", "Si", "Si", "Si", "Ni", "Ni", "Ni", "Ni", "Ni", "Ni", "Ni", "Ni", "Ni", "Ni", "Si", "Si", "Si", "Si", "Si", "Zr", "Zr", "Zr", "Zr", "Zr", "Si", "Si", "Si", "Si", "Si"], "cartesian_positions_angstrom": [[-0.105, 6.664, -15.038], [1.065, 10.074, -14.996], [3.515, 5.452, -14.959], [-3.768, 7.783, -14.978], [-2.586, 5.448, -14.978], [1.122, 4.266, -14.948], [-1.338, 8.939, -14.929], [-0.213, 0.815, -14.89], [-1.389, 3.081, -14.892], [2.325, 7.772, -14.884], [-0.708, 4.919, -13.818], [-4.452, 6.054, -13.784], [2.95, 3.687, -13.672], [0.467, 8.348, -13.659], [4.076, 7.12, -13.521], [1.587, 5.987, -12.764], [-2.034, 7.071, -12.679], [-0.723, 10.594, -12.634], [-3.151, 3.893, -12.525], [0.267, 2.755, -12.326], [-2.388, 5.551, -11.346], [-1.401, 3.263, -11.314], [1.215, 10.189, -11.205], [1.758, 1.787, -11.16], [1.457, 4.498, -11.132], [0.271, 8.27, -10.996], [3.078, 3.37, -10.876], [-4.496, 5.982, -10.151], [4.574, 5.714, -10.103], [1.487, 6.191, -10.0], [-1.544, 4.6, -9.651], [0.035, 0.216, -9.062], [3.047, 5.975, -9.011], [-0.04, 5.831, -9.014], [0.072, 8.69, -9.029], [3.025, 2.966, -8.989], [-3.091, 5.82, -8.965], [-2.887, 3.057, -8.847], [-0.144, 3.06, -8.833], [-1.479, 8.698, -7.974], [1.468, 2.976, -7.941], [1.578, 8.79, -7.92], [-1.509, 2.825, -7.591], [0.021, 11.537, -7.09], [3.041, 5.698, -7.059], [4.585, 4.518, -7.119], [0.032, 5.823, -7.05], [-3.092, 5.825, -7.046], [-1.528, 4.618, -7.145], [1.519, 4.556, -7.002], [-4.571, 4.542, -6.971], [1.537, 7.194, -6.931], [-4.573, 7.208, -6.92], [-1.515, 7.18, -6.917], [4.559, 7.043, -6.813], [-3.028, 5.961, -5.08], [0.021, 0.148, -5.073], [-0.007, 5.959, -5.081], [3.02, 5.95, -5.075], [-3.038, 8.578, -4.931], [0.0, 2.77, -4.931], [0.0, 8.578, -4.931], [3.038, 8.578, -4.931], [-1.519, 7.369, -4.864], [1.519, 1.561, -4.864], [1.519, 7.369, -4.864], [-1.519, 1.561, -4.864], [-3.038, 4.38, -4.054], [0.0, 10.188, -4.054], [0.0, 4.38, -4.054], [3.038, 4.38, -4.054], [-1.519, 4.423, -3.02], [-4.557, 4.423, -3.02], [1.519, 4.423, -3.02], [4.557, 4.423, -3.02], [-1.519, 7.234, -2.931], [-4.557, 7.234, -2.931], [1.519, 7.234, -2.931], [4.557, 7.234, -2.931], [0.0, 7.276, -1.897], [-3.038, 7.276, -1.897], [3.038, 7.276, -1.897], [0.0, 1.469, -1.897], [-1.519, 4.288, -1.087], [1.519, 10.096, -1.087], [1.519, 4.288, -1.087], [-1.519, 10.096, -1.087], [0.0, 3.079, -1.02], [-3.038, 3.079, -1.02], [3.038, 3.079, -1.02], [0.0, 8.886, -1.02], [0.0, 5.69, -0.913], [-3.038, 5.69, -0.913], [3.038, 5.69, -0.913], [0.0, 11.498, -0.913], [-1.519, 4.504, 0.913], [-4.557, 4.504, 0.913], [1.519, 4.504, 0.913], [4.557, 4.504, 0.913], [-1.519, 7.116, 1.02], [-4.557, 7.116, 1.02], [1.519, 7.116, 1.02], [4.557, 7.116, 1.02], [0.0, 5.907, 1.087], [-3.038, 5.907, 1.087], [3.038, 5.907, 1.087], [0.0, 0.099, 1.087], [-1.519, 2.918, 1.897], [1.519, 8.726, 1.897], [1.519, 2.918, 1.897], [-1.519, 8.726, 1.897], [0.0, 2.961, 2.931], [-3.038, 2.961, 2.931], [3.038, 2.961, 2.931], [0.0, 8.769, 2.931], [0.0, 5.772, 3.02], [-3.038, 5.772, 3.02], [3.038, 5.772, 3.02], [0.0, 11.58, 3.02], [1.519, 5.814, 4.054], [-1.519, 5.814, 4.054], [4.557, 5.814, 4.054], [-4.557, 5.814, 4.054], [0.0, 2.826, 4.864], [3.038, 8.634, 4.864], [-3.038, 8.634, 4.864], [0.0, 8.634, 4.864], [1.519, 1.616, 4.931], [-1.519, 1.616, 4.931], [-1.519, 7.424, 4.931], [1.519, 7.424, 4.931], [1.518, 4.238, 5.087], [-1.517, 4.235, 5.088], [-1.518, 10.054, 5.087], [1.519, 10.048, 5.076], [0.007, 8.869, 6.914], [3.009, 3.047, 6.907], [-3.02, 3.032, 6.925], [0.007, 3.037, 6.936], [-3.016, 5.657, 7.031], [0.008, 5.635, 7.044], [2.997, 5.681, 7.057], [-4.528, 4.45, 7.001], [4.509, 4.473, 7.013], [-0.003, 11.443, 7.148], [-1.509, 4.429, 7.058], [1.512, 4.433, 7.07], [0.03, 7.267, 7.826], [-3.058, 7.275, 7.865], [0.019, 1.486, 7.93], [3.028, 7.281, 7.938], [-1.499, 7.321, 8.877], [4.434, 4.31, 8.959], [1.605, 10.12, 8.953], [-1.509, 1.493, 8.996], [1.481, 7.353, 8.996], [-4.535, 7.27, 9.012], [-1.484, 4.303, 9.062], [1.492, 4.298, 9.099], [-0.016, 10.161, 9.682], [-3.011, 4.421, 10.042], [3.005, 4.363, 10.128], [-0.008, 4.306, 10.128], [-1.532, 7.308, 10.733], [2.99, 6.019, 10.926], [4.545, 7.117, 10.888], [1.529, 7.308, 10.92], [-2.953, 6.001, 10.978], [-4.433, 7.218, 10.96], [-0.106, 8.758, 11.002], [-0.017, 11.542, 11.022], [0.049, 2.63, 11.082], [-0.065, 5.995, 11.093], [-2.937, 8.594, 11.175], [2.982, 8.697, 11.138], [-0.153, 10.166, 12.376], [-1.562, 1.553, 12.806], [1.212, 7.366, 12.833], [1.384, 4.157, 12.903], [-1.288, 4.26, 12.961], [-4.375, 7.273, 12.975], [-2.857, 3.244, 13.033], [1.513, 10.102, 13.15], [0.028, 2.698, 13.114], [4.327, 4.445, 13.181], [0.133, 5.689, 13.344], [-1.421, 7.327, 13.779], [2.958, 3.153, 13.743], [-4.381, 5.842, 14.652], [0.962, 8.273, 14.744], [4.36, 6.881, 14.823], [-1.683, 7.043, 15.475], [0.525, 2.464, 15.586], [1.956, 5.802, 15.602], [-2.812, 3.517, 15.643], [-0.448, 10.467, 15.741], [-3.549, 7.661, 16.55], [0.084, 6.425, 16.715], [-2.311, 5.352, 16.784], [3.751, 5.208, 16.892], [-1.105, 8.687, 16.881], [1.433, 9.932, 16.944], [1.307, 4.097, 16.897], [2.547, 7.568, 16.937], [-1.14, 2.934, 16.96], [0.143, 0.667, 16.973], [0.709, 8.137, 18.105], [-0.509, 4.733, 18.106], [4.351, 6.966, 18.159], [3.124, 3.445, 18.114], [-4.063, 5.957, 18.094], [-0.472, 10.486, 19.257], [-1.692, 7.013, 19.269], [-2.927, 3.538, 19.281], [1.936, 5.827, 19.265], [0.704, 2.374, 19.286], [0.724, 8.157, 20.428], [-0.496, 4.696, 20.429], [4.363, 6.998, 20.461], [3.157, 3.512, 20.429], [-4.124, 5.863, 20.424], [-1.092, 8.749, 21.652], [-2.315, 5.267, 21.665], [2.542, 7.588, 21.66], [1.332, 4.105, 21.648], [0.123, 0.615, 21.651], [1.34, 9.913, 21.696], [0.117, 6.425, 21.714], [-1.102, 2.948, 21.708], [3.762, 5.252, 21.717], [-3.523, 7.59, 21.722], [-0.48, 10.49, 22.929], [-1.7, 7.01, 22.937], [-2.925, 3.52, 22.941], [1.94, 5.845, 22.934], [0.721, 2.36, 22.919], [4.37, 7.005, 24.106], [3.157, 3.526, 24.081], [-4.134, 5.843, 24.112], [0.729, 8.17, 24.095], [-0.496, 4.682, 24.089], [-0.487, 10.463, 25.246], [-1.676, 7.016, 25.253], [-2.948, 3.506, 25.264], [1.935, 5.852, 25.249], [0.723, 2.375, 25.232]]}, "structure_relaxed_in_r2scan": {"lattice_angstrom": [[6.077, 5.808, 0.0], [-6.077, 5.808, 0.0], [-3.388, 0.976, 41.426]], "species": ["Ni", "Ni", "Ni", "Ni", "Ni", "Ni", "Ni", "Ni", "Ni", "Ni", "Si", "Si", "Si", "Si", "Si", "Zr", "Zr", "Zr", "Zr", "Zr", "O", "O", "O", "O", "O", "Ga", "Ga", "Ga", "Ga", "Ga", "Zr", "O", "O", "O", "O", "O", "O", "O", "O", "Ga", "Ga", "Ga", "Ga", "Ga", "Ga", "O", "Ga", "Ga", "O", "O", "O", "O", "O", "O", "O", "O", "O", "O", "O", "O", "O", "O", "O", "Ga", "Ga", "Ga", "Ga", "Ga", "Ga", "Ga", "Ga", "O", "O", "O", "O", "O", "O", "O", "O", "Ga", "Ga", "Ga", "Ga", "Ga", "Ga", "Ga", "Ga", "O", "O", "O", "O", "O", "O", "O", "O", "O", "O", "O", "O", "O", "O", "O", "O", "Ga", "Ga", "Ga", "Ga", "Ga", "Ga", "Ga", "Ga", "O", "O", "O", "O", "O", "O", "O", "O", "Ga", "Ga", "Ga", "Ga", "Ga", "Ga", "Ga", "Ga", "O", "O", "O", "O", "O", "O", "O", "O", "O", "O", "O", "O", "O", "O", "O", "Ga", "Ga", "O", "Ga", "Ga", "Ga", "Ga", "Ga", "Ga", "O", "O", "O", "O", "O", "O", "O", "O", "Ga", "Ga", "Ga", "Ga", "Ga", "O", "Ga", "Ga", "O", "Ga", "O", "O", "O", "O", "O", "O", "Ga", "O", "O", "O", "O", "O", "Ga", "O", "Ga", "O", "Zr", "O", "Zr", "Zr", "Zr", "Zr", "Si", "Si", "Si", "Si", "Si", "Ni", "Ni", "Ni", "Ni", "Ni", "Ni", "Ni", "Ni", "Ni", "Ni", "Si", "Si", "Si", "Si", "Si", "Zr", "Zr", "Zr", "Zr", "Zr", "Si", "Si", "Si", "Si", "Si", "Ni", "Ni", "Ni", "Ni", "Ni", "Ni", "Ni", "Ni", "Ni", "Ni", "Si", "Si", "Si", "Si", "Si", "Zr", "Zr", "Zr", "Zr", "Zr", "Si", "Si", "Si", "Si", "Si"], "cartesian_positions_angstrom": [[-0.083, 6.705, -15.053], [1.058, 10.055, -14.996], [3.531, 5.476, -14.991], [-3.763, 7.787, -14.961], [-2.606, 5.45, -14.963], [1.111, 4.271, -14.941], [-1.33, 8.96, -14.905], [-0.236, 0.829, -14.879], [-1.399, 3.092, -14.888], [2.328, 7.766, -14.936], [-0.713, 4.956, -13.848], [-4.482, 6.05, -13.794], [2.941, 3.72, -13.691], [0.497, 8.345, -13.634], [4.044, 7.158, -13.525], [1.609, 5.983, -12.77], [-2.073, 7.072, -12.695], [-0.752, 10.638, -12.634], [-3.179, 3.905, -12.575], [0.275, 2.793, -12.353], [-2.46, 5.578, -11.315], [-1.382, 3.314, -11.31], [1.216, 10.124, -11.15], [1.714, 1.772, -11.131], [1.448, 4.489, -11.081], [0.321, 8.296, -10.987], [3.041, 3.334, -10.871], [-4.488, 5.957, -10.153], [4.586, 5.793, -10.119], [1.482, 6.161, -9.985], [-1.563, 4.608, -9.685], [0.049, 0.188, -9.023], [3.062, 5.977, -8.983], [-0.061, 5.817, -8.982], [0.076, 8.678, -8.982], [3.025, 2.97, -8.952], [-3.094, 5.812, -8.928], [-2.883, 3.074, -8.811], [-0.144, 3.057, -8.797], [-1.48, 8.705, -7.965], [1.47, 2.97, -7.933], [1.58, 8.793, -7.903], [-1.503, 2.837, -7.583], [0.024, 11.531, -7.099], [3.044, 5.695, -7.066], [4.587, 4.51, -7.058], [0.024, 5.806, -7.046], [-3.084, 5.81, -7.034], [-1.528, 4.602, -7.026], [1.52, 4.551, -6.972], [-4.568, 4.534, -6.919], [1.535, 7.19, -6.893], [-4.568, 7.202, -6.881], [-1.516, 7.182, -6.881], [4.56, 7.051, -6.788], [-3.033, 5.973, -5.035], [0.017, 0.158, -5.031], [-0.0, 5.97, -5.04], [3.023, 5.958, -5.038], [-3.038, 8.578, -4.931], [0.0, 2.77, -4.931], [0.0, 8.578, -4.931], [3.038, 8.578, -4.931], [-1.519, 7.369, -4.864], [1.519, 1.561, -4.864], [1.519, 7.369, -4.864], [-1.519, 1.561, -4.864], [-3.038, 4.38, -4.054], [0.0, 10.188, -4.054], [0.0, 4.38, -4.054], [3.038, 4.38, -4.054], [-1.519, 4.423, -3.02], [-4.557, 4.423, -3.02], [1.519, 4.423, -3.02], [4.557, 4.423, -3.02], [-1.519, 7.234, -2.931], [-4.557, 7.234, -2.931], [1.519, 7.234, -2.931], [4.557, 7.234, -2.931], [0.0, 7.276, -1.897], [-3.038, 7.276, -1.897], [3.038, 7.276, -1.897], [0.0, 1.469, -1.897], [-1.519, 4.288, -1.087], [1.519, 10.096, -1.087], [1.519, 4.288, -1.087], [-1.519, 10.096, -1.087], [0.0, 3.079, -1.02], [-3.038, 3.079, -1.02], [3.038, 3.079, -1.02], [0.0, 8.886, -1.02], [0.0, 5.69, -0.913], [-3.038, 5.69, -0.913], [3.038, 5.69, -0.913], [0.0, 11.498, -0.913], [-1.519, 4.504, 0.913], [-4.557, 4.504, 0.913], [1.519, 4.504, 0.913], [4.557, 4.504, 0.913], [-1.519, 7.116, 1.02], [-4.557, 7.116, 1.02], [1.519, 7.116, 1.02], [4.557, 7.116, 1.02], [0.0, 5.907, 1.087], [-3.038, 5.907, 1.087], [3.038, 5.907, 1.087], [0.0, 0.099, 1.087], [-1.519, 2.918, 1.897], [1.519, 8.726, 1.897], [1.519, 2.918, 1.897], [-1.519, 8.726, 1.897], [0.0, 2.961, 2.931], [-3.038, 2.961, 2.931], [3.038, 2.961, 2.931], [0.0, 8.769, 2.931], [0.0, 5.772, 3.02], [-3.038, 5.772, 3.02], [3.038, 5.772, 3.02], [0.0, 11.58, 3.02], [1.519, 5.814, 4.054], [-1.519, 5.814, 4.054], [4.557, 5.814, 4.054], [-4.557, 5.814, 4.054], [0.0, 2.826, 4.864], [3.038, 8.634, 4.864], [-3.038, 8.634, 4.864], [0.0, 8.634, 4.864], [1.519, 1.616, 4.931], [-1.519, 1.616, 4.931], [-1.519, 7.424, 4.931], [1.519, 7.424, 4.931], [1.517, 4.228, 5.052], [-1.517, 4.227, 5.056], [-1.52, 10.046, 5.056], [1.52, 10.041, 5.044], [0.008, 8.862, 6.874], [3.01, 3.042, 6.875], [-3.02, 3.029, 6.891], [0.007, 3.033, 6.9], [-3.01, 5.659, 6.979], [0.011, 5.64, 6.994], [2.993, 5.682, 7.004], [-4.527, 4.456, 7.0], [4.51, 4.477, 7.015], [-0.004, 11.456, 7.069], [-1.504, 4.429, 7.076], [1.511, 4.431, 7.092], [0.033, 7.26, 7.83], [-3.053, 7.266, 7.866], [0.015, 1.478, 7.927], [3.023, 7.27, 7.936], [-1.495, 7.32, 8.851], [4.435, 4.317, 8.931], [1.602, 10.124, 8.922], [-1.514, 1.482, 8.957], [1.484, 7.355, 8.971], [-4.536, 7.26, 8.969], [-1.472, 4.305, 9.043], [1.486, 4.306, 9.077], [-0.017, 10.134, 9.685], [-3.009, 4.386, 10.037], [2.999, 4.349, 10.135], [-0.0, 4.314, 10.169], [-1.524, 7.279, 10.734], [2.999, 6.029, 10.864], [4.547, 7.131, 10.89], [1.523, 7.29, 10.951], [-2.961, 5.989, 10.907], [-4.436, 7.205, 10.965], [-0.098, 8.751, 10.984], [-0.02, 11.536, 10.973], [0.034, 2.604, 11.001], [-0.063, 6.018, 11.048], [-2.928, 8.56, 11.104], [2.987, 8.674, 11.122], [-0.158, 10.19, 12.358], [-1.522, 1.549, 12.793], [1.223, 7.331, 12.844], [1.412, 4.181, 12.657], [-1.248, 4.254, 12.888], [-4.422, 7.264, 12.917], [-2.828, 3.26, 13.067], [1.492, 10.09, 13.118], [0.049, 2.71, 13.103], [4.318, 4.44, 13.127], [0.194, 5.655, 13.431], [-1.482, 7.342, 13.736], [2.898, 3.207, 13.714], [-4.362, 5.814, 14.673], [0.939, 8.316, 14.736], [4.342, 6.853, 14.821], [-1.689, 7.067, 15.424], [0.534, 2.504, 15.554], [1.952, 5.752, 15.581], [-2.833, 3.536, 15.68], [-0.445, 10.476, 15.791], [-3.554, 7.685, 16.506], [0.075, 6.413, 16.656], [-2.305, 5.387, 16.77], [3.739, 5.206, 16.885], [-1.127, 8.674, 16.864], [1.43, 9.94, 16.977], [1.294, 4.093, 16.948], [2.543, 7.547, 16.92], [-1.137, 2.934, 16.947], [0.159, 0.708, 16.961], [0.694, 8.12, 18.072], [-0.524, 4.748, 18.095], [4.355, 6.97, 18.142], [3.129, 3.444, 18.111], [-4.055, 5.971, 18.074], [-0.48, 10.497, 19.238], [-1.688, 7.019, 19.284], [-2.909, 3.545, 19.259], [1.946, 5.836, 19.246], [0.714, 2.38, 19.287], [0.725, 8.164, 20.423], [-0.5, 4.706, 20.432], [4.367, 7.004, 20.464], [3.158, 3.513, 20.437], [-4.125, 5.863, 20.419], [-1.09, 8.753, 21.624], [-2.321, 5.274, 21.645], [2.537, 7.597, 21.627], [1.329, 4.106, 21.621], [0.13, 0.624, 21.627], [1.341, 9.916, 21.677], [0.122, 6.432, 21.712], [-1.102, 2.957, 21.7], [3.764, 5.254, 21.708], [-3.53, 7.59, 21.729], [-0.475, 10.498, 22.894], [-1.699, 7.012, 22.901], [-2.925, 3.527, 22.913], [1.945, 5.849, 22.899], [0.715, 2.365, 22.901], [4.37, 7.011, 24.093], [3.164, 3.536, 24.045], [-4.133, 5.844, 24.105], [0.733, 8.174, 24.054], [-0.495, 4.679, 24.078], [-0.483, 10.48, 25.224], [-1.677, 7.006, 25.23], [-2.944, 3.51, 25.254], [1.946, 5.861, 25.228], [0.728, 2.385, 25.237]]}}], "notes_on_the_results": {"notes": ["in cell 1 one or more of the contact's atoms have at least four O neighbours, as in their oxide, which the mixed layer's thickness can miss; the barrier is that of this reacted interface", "at electron barriers under 0.31 eV the Fermi level is inside r²SCAN's own conduction band, whose electrons may hold the barrier up", "in its cell the two crystals have mixed, so the interface isn't abrupt: the barrier there is that of the mixed layer found, and not of the contact's own crystal and face, and the interface energy includes the heat of that reaction, as far as this thin cell and short search let it go", "the search could add or remove atoms at the chemical potentials given, as if from a reservoir, and the interface energy includes what that gained; had the two crystals been their only source, with pure elements left over, the same cells would give 2.88 J/m², or less if those elements reacted in turn", "the valence edge is the highest level on the k-mesh, without spin–orbit coupling, so the gap and the hole barrier may be a little over this method's converged values"]}, "run_times": ["structure search with the learned potential PET-MAD, 2 runs (184 to 246 atoms): 854 to 947 s each on 16 vCPUs (AMD EPYC).", "r²SCAN relaxation (246 atoms): 418 s on 16 vCPUs (AMD EPYC).", "r²SCAN single point (246 atoms): 804 s on 60 vCPUs (AMD EPYC)."]}